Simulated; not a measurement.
{"formula": "FePt2Al4", "space_group": "R-3m", "property": "electric field gradients and quadrupole couplings", "method": {"name": "r²SCAN", "program": "dft", "known_error": "These runs use the DFT code's usual PAW data, as the ground state did."}, "notes": ["The gradients are for atoms at rest. Vzz is the tensor's principal value of largest size. A coupling is the size of eQVzz/h, for the isotope's tabulated quadrupole moment Q (Stone, IAEA, INDC(NDS)-0833, 2021). A site's number counts its element's sites in the structure's order.", "Spin–orbit coupling is left out, which can move the gradients at and beside Pt. In our tests it moved some heavy elements' by next to nothing, and Bi's in Bi₂Se₃ by over half.", "We haven't compared a gradient at Pt with measurement, so the known error doesn't cover it.", "The gradients are those of the magnetic state, whose order, uneven filling of the orbitals or slight distortion can give a site a gradient or an asymmetry that the structure's symmetry forbids. Where it makes a site's atoms differ, the largest is given. An NQR line leaves out the hyperfine field of that order, which would split it.", "The remaining notes are on the crystal's structure and ground state.", "r²SCAN puts the magnetic metals Cr, Fe and Co too low in energy beside many of their compounds, so one that has been made can seem unstable, most of all where that element is among its competing phases.", "A non-collinear magnetic order, of which none was calculated, may be lower.", "r²SCAN can give a metal moments that are too large, or that the real one lacks, and can choose the wrong order."], "caution": "Some of these results are doubtful; see the notes after them.", "values": {"sites": {"Fe": {"Vzz_1e21_V_per_m2": -4.92, "asymmetry": 0.17}, "Pt": {"Vzz_1e21_V_per_m2": 5.49, "asymmetry": 0.32, "Vzz_axis": "at 72° to its shortest bond (to Al)"}, "Al1": {"Vzz_1e21_V_per_m2": -2.29, "asymmetry": 0.08, "isotope": "27Al", "quadrupole_coupling_size_MHz": 8.1, "highest_NQR_line_MHz": 2.43}, "Al2": {"Vzz_1e21_V_per_m2": 2.3, "asymmetry": 0.33, "isotope": "27Al", "quadrupole_coupling_size_MHz": 8.15, "highest_NQR_line_MHz": 2.4}}}, "structure": {"cell": {"a": 4.213, "c": 20.427}, "sites": [["Fe", "3a", 0, 0, 0], ["Pt", "6c", 0, 0, 0.252], ["Al", "6c", 0, 0, 0.1284], ["Al", "6c", 0, 0, 0.3795]], "relaxed_in": "r²SCAN", "starting_structure": "a guess, made by putting other elements into another crystal's structure, and relaxing or resizing it with learned potentials"}, "ground_state": {"method": "r²SCAN", "program": "dft", "energy_above_hull_meV_per_atom": 3, "magnetic_order": "antiferromagnetic"}, "notes_on_the_results": {"notes": ["At Pt, a coarser mesh of k-points changes the gradient by 6%.", "By Löwdin's projections in the DFT code, Pt's d orbitals hold 9.04 electrons, and dxy + dx²−y² − (dxz + dyz)/2 − dz² is 0.00, with z along the axis of Vzz. These counts move charge from anions to cations, so they compare only between sites with like neighbours, and to about 0.03 electron. A positive imbalance makes Vzz more positive, but uneven p orbitals, which aren't counted, often outweigh it.", "The gradient at Pt is what is left of large parts that cancel.", "At Fe, Al1 and Al2, a coarser mesh of k-points may change the gradient by up to a quarter, or by 0.04 × 10²¹ V/m² where it is small.", "The remaining notes are on the crystal's structure and ground state.", "In its magnetic order, a distortion strains the crystal by up to 2.2% and shifts atoms by up to 0.07 Å, which is averaged out in the structure that is given."]}, "run_times": {"this_property": ["r²SCAN single point with electric field gradients (14 atoms, 936 k-points, spin-polarised): 58 s on 16 vCPUs (Intel Xeon).", "r²SCAN single point with electric field gradients on a coarser k-mesh as a check (14 atoms, 420 k-points, spin-polarised): 24 s on 16 vCPUs (Intel Xeon).", "r²SCAN single point (14 atoms, 800 k-points, spin-polarised): 2.0 min on 16 vCPUs (AMD EPYC).", "Together these used 54 vCPU-minutes."]}}